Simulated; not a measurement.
{"formula": "Mn2PtS6", "space_group": "C2/m", "property": "magnetic ground state among collinear orders", "method": {"name": "r²SCAN+rVV10", "program": "dft", "known_error": "On insulators without a U in our tests, it told rightly whether a magnet has a net moment or is an antiferromagnet in 124 of 135, missed measured ordered moments by 0.4 μB on average, and gave an order to 9 of 22 that really have none. Its competing phases and elements may have used one too. Put on one zero, their energies agreed within 0.13 meV per atom in nine of ten, but about one magnetic run in fifty ended in another state."}, "notes": ["The moments are spins alone, and a site's is that within a sphere whose radius is about 0.4 of its atom's shortest bond.", "A label such as S1 counts that element's sites, in the structure's order.", "The values with spin–orbit coupling rest on a further run, with no atom moved and the spins started along c. All the others leave it out.", "Without a U, the gap in r²SCAN+rVV10 of a compound with moments on an open d shell can be several times too narrow."], "caution": "Some of these results are doubtful; see the notes after them.", "structure": {"cell": {"a": 15.04, "b": 3.42, "c": 6.907, "beta": 104.62}, "sites": [["Mn", "4i", 0.3313, 0, 0.6645], ["Pt", "2a", 0, 0, 0], ["S", "4i", 0.1639, 0, 0.0993], ["S", "4i", 0.1709, 0, 0.5698], ["S", "4i", 0.4925, 0, 0.7578]], "relaxed_in": "r²SCAN+rVV10", "starting_structure": "a calculated one from the Alexandria database"}, "values": {"magnetic_order": "antiferromagnetic", "kind_of_order_is_decided_in_this_method": true, "net_moment_μB_per_formula_unit": 0.0, "site_moments_μB": {"Mn": [3.02, -3.02], "S1": [0.09, -0.09], "S2": [0.1, -0.1], "S3": [0.07, -0.07]}, "with_spin_orbit": {"sizes_of_spin_moments_μB": {"Mn": 3.02}}, "without_it_on_the_same_k_points": {"sizes_of_spin_moments_μB": {"Mn": 3.02}}, "list_of_orders": [{"order": "the ground state's order (spins opposed in none of the Mn–Mn pairs at 3.35 Å, all at 5.95 Å, all at 6.02 Å and none at 6.06 Å)", "energy_meV_per_magnetic_atom": -12.5}, {"order": "spins opposed in none of the Mn–Mn pairs at 3.35 Å, all at 5.95 Å, none at 6.02 Å and all at 6.06 Å", "energy_meV_per_magnetic_atom": -11.6}, {"order": "spins opposed in none of the Mn–Mn pairs at 3.35 Å, none at 5.95 Å, all at 6.02 Å and all at 6.06 Å", "energy_meV_per_magnetic_atom": -1.0}, {"order": "parallel spins", "energy_meV_per_magnetic_atom": 0}, {"order": "spins opposed in all of the Mn–Mn pairs at 3.35 Å, all at 5.95 Å, all at 6.02 Å and all at 6.06 Å", "energy_meV_per_magnetic_atom": 1.9}]}, "ground_state": {"method": "r²SCAN+rVV10", "program": "dft", "energy_above_hull_meV_per_atom": 20}, "notes_on_the_results": {"notes": ["By their coarse meshes of k-points, the list's energies can be several meV off.", "Spins are parallel out to 5.89 Å, and opposed in all of the Mn–Mn pairs at 5.95 Å and in all at 6.01 Å. The spins form (001) layers 2.2 to 4.5 Å apart, two up and two down.", "This is the lowest state found from 17 collinear starts. The list's distances and energies, per Mn, are from rougher runs with fewer k-points, on the structure relaxed from parallel spins. With the two compared states relaxed and with the full k-points, this state lies 12.2 meV per Mn below parallel spins. The list leaves out further states, from +2.4 up."]}}